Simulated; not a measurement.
{"formula": "Sc2CrGa3", "space_group": "P6_3/mmc", "property": "magnetocrystalline anisotropy and orbital moments", "method": {"name": "r²SCAN with spin–orbit coupling, in the projected form, by second variation, summed by tetrahedra", "program": "dft", "known_error": "On 20 ferromagnetic metals in our tests, given their measured structures and orders, it had the measured easy direction for 16 and the anisotropy constant within a factor of two for 10, but another order can reverse its sign. r²SCAN has no unique form for spins that can tilt. On 60 random magnets with small cells, in the DFT code but with smearing, older PAW data and coarser k-meshes, the spin–orbit part in its multicollinear form, which we trust less, differed from the projected form's by a median of 21%, and had the other sign for 6. In the projected form, second variation came within 10% of self-consistent runs for 56 of the 58 of those that had both."}, "notes": ["The anisotropy field is 2K/M, the magnetic hardness is √(K/μ₀M²), and the bound on the energy product is for a coercivity as large as that field.", "The anisotropy is for 0 K, and includes the dipolar energy. We haven't tested the orbital moments against measurements.", "The remaining notes are on the crystal's structure and ground state.", "r²SCAN puts the magnetic metals Cr, Fe and Co too low in energy beside many of their compounds, so one that has been made can seem unstable, most of all where that element is among its competing phases.", "r²SCAN can give a metal moments that are too large, or that the real one lacks, and can choose the wrong order."], "structure": {"cell": {"a": 5.357, "c": 8.303}, "sites": [["Sc", "4f", "1/3", "2/3", 0.0563], ["Cr", "2a", 0, 0, 0], ["Ga", "6h", 0.8304, 0.6608, 0.25]], "relaxed_in": "r²SCAN", "starting_structure": "a calculated one from the Alexandria database"}, "values": {"anisotropy_constant_MJ_per_m3": 0.17, "anisotropy_energy_meV_per_magnetic_atom": 0.11, "easy_axis": "c", "direction_is_clear_of_the_k_point_error": true, "anisotropy_field_T": 1.2, "magnetic_hardness_parameter": 1.32, "bound_on_the_energy_product_kJ_per_m3": 25, "spin_magnetisation_T": 0.35, "orbital_moments_μB": {"spins along c": {"Cr": -0.018}, "spins along a": {"Cr": -0.015}}}, "ground_state": {"method": "r²SCAN", "program": "dft", "energy_above_hull_meV_per_atom": 21, "magnetic_order": "ferromagnetic"}, "notes_on_the_results": {"notes": ["Spin–orbit coupling is added to the collinear state by second variation. In r²SCAN the spin moments within atomic spheres are Sc −0.04, Cr 2.99, Ga −0.03 μB.", "The easy axis is c. Spins at right angles to it, along a, cost 0.111 meV per magnetic atom more, so K = 0.173 MJ/m³, to within about 0.001 from the k-points and how they are summed.", "In meV per magnetic atom, the energy along a less that along c is made of +0.094 from spin–orbit coupling in second variation with smearing, +0.001 from removing the smearing and +0.016 from the dipolar fields between the atoms (without a sample's shape). Half the change in each element's spin–orbit energy is Sc +0.010, Cr +0.009, Ga +0.076. That splits what two elements cause together equally between them, and would add up to the first part if second order were exact.", "Orbital moments are means over a site's atoms, projected on orthogonalised (Löwdin) atomic orbitals, in second variation, and positive where parallel to the atom's spin.", "The dipolar part is summed over the spin density of the run without spin–orbit coupling. It leaves out each atom's field on itself, taking an atom to be all the points that lie nearest to it. With touching spheres as the atoms, it would be +0.010 meV per magnetic atom, in place of +0.016.", "In its projected form, r²SCAN sees the spin density only along the direction that is being tested, so a tilt of the spins away from that direction has no exchange field.", "The finest k-mesh has 1,960 points. The directions' energies are summed on it by tetrahedra, which have no smearing but converge more slowly with the k-mesh. The density, the spin and orbital moments and the elements' shares have a Gaussian smearing of 0.1 eV. The PAW data and the cutoff, of 528 eV, are the defaults of the DFT code."]}, "run_times": {"this_property": ["r²SCAN single point (12 atoms, 245 k-points, spin-polarised): 16 s on 4 vCPUs (Intel Xeon).", "NumPy and SciPy, dipolar sum over the spin density: 7 s on 4 vCPUs (Intel Xeon).", "r²SCAN single point with force-theorem magnetic anisotropy, continued from the converged state (12 atoms, 245 k-points, 1,960-point k-mesh for the non-self-consistent bands, spin-polarised): 2.1 min on 4 vCPUs (Intel Xeon).", "Together these used 10 vCPU-minutes."]}}